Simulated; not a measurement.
{"formula": "Ba2Mg16Zn", "space_group": "R3m", "property": "orbital make-up of the electronic states", "method": {"name": "r²SCAN, with Löwdin's projections of the states", "program": "our DFT code", "known_error": "In our tests on 61 crystals, our DFT code and VASP agreed within 0.05 eV on a centre and 1 point on a share nine times in ten, but another choice of orbitals often changes a share by 10 to 60% of itself, and typically moves a centre by 0.1 eV, or by 0.3 for an early metal's d and 0.7 for a metal's p."}, "notes": ["Our DFT code projects the states on free atoms' orbitals, made orthogonal by Löwdin's method, and our own script averages over energy, so counts and shares are approximate.", "A shell's centre is the mean energy of the middle 80% of its filled states, over all its element's atoms, and its marks are the means around their 10% and 90% points. Its count includes its share of the bonds, so a formally empty shell has one too.", "In our tests against measurement (in arXiv:1505.05245 and arXiv:2007.11150), r²SCAN put the d states of Zn and Cd 1.6 to 3.2 eV too high.", "Energies are from the Fermi level, and states are counted down to −17 eV. A shell may have gaps between its marks, so its centre is a mean and needn't be a level. Weight in a distant band can pull a mark far out, and the centre too.", "Densities of states are of both spins, and are converged to about 5%, except beside narrow peaks and in dips. Those at the Fermi level are averaged over about 0.1 eV, so beside a steep edge they take in its tail.", "The empty d shell of Ba is projected on for the shares, and not for the counts.", "The d shell of Ba is wide enough to take in part of the neighbours' states, so its weight at the Fermi level can be too high.", "These states are calculated without spin–orbit coupling, which would split Ba 5p."], "caution": "Some of these results are doubtful; see the notes after them.", "values": {"filled_shells": {"Ba 5p": {"electrons_per_atom": 6.0, "centre_eV": -13.74, "lower_mark_eV": -13.8, "upper_mark_eV": -13.7}, "Zn 3d": {"electrons_per_atom": 10.0, "centre_eV": -7.05, "lower_mark_eV": -7.1, "upper_mark_eV": -7.0}}, "states_at_the_fermi_level_per_eV_per_atom": 0.49, "mean_states_per_eV_per_atom_in_ranges_from_the_fermi_level": {"−1.5 to 0 eV": 0.49, "−0.3 to 0 eV": 0.54, "0 to 0.3 eV": 0.43, "0 to 1.5 eV": 0.39}, "shares_at_the_fermi_level_percent": {"Ba 5d": 28, "the rest": 72}, "states_at_the_fermi_level_per_eV_per_atom_of_its_element": {"Ba 5d": 1.29, "Zn 3d": 0.003}}, "structure": {"cell": {"a": 10.547, "c": 15.426}, "sites": [["Ba", "3a", 0, 0, 0], ["Ba", "3a", 0, 0, 0.3275], ["Mg", "3a", 0, 0, 0.579], ["Mg", "9b", 0.1646, 0.8354, 0.8427], ["Mg", "9b", 0.1676, 0.8324, 0.1518], ["Mg", "9b", 0.1695, 0.8305, 0.4975], ["Mg", "18c", 0.0001, 0.2916, 0.6644], ["Zn", "3a", 0, 0, 0.7684]], "relaxed_in": "r²SCAN", "starting_structure": "a calculated one from the Alexandria database"}, "ground_state": {"method": "r²SCAN", "program": "our DFT code", "energy_above_hull_meV_per_atom": 28, "magnetic_order": "none"}, "notes_on_the_results": {"notes": ["Within 1.5 eV of the Fermi level the density of states, per eV and atom and averaged over about 0.1 eV, is highest (0.64) at the upper end of that range. Within 1.5 eV of the Fermi level it is lowest (0.28) at +0.60 eV.", "The rest of the states lies in shells that aren't named, such as most elements' outer s, or in no orbital, as between the atoms. At the Fermi level it is so large that the named shells are a poor description. Most metals' empty p shells aren't projected on, so their neighbours' counts and shares take in part of that weight."]}, "run_times": {"this_property": ["Our DFT code, r²SCAN single point with density of states, 2 runs (19 atoms, 5×5×5 k-mesh, 9×9×9 k-mesh for the density of states): 73 to 75 s each on 16 vCPUs (AMD EPYC).", "Of these, the runs added for the analysis of the shells (methods run: r²SCAN) used 20 vCPU-minutes.", "Of these, the runs added for the analysis of the Fermi level (methods run: r²SCAN) used 19 vCPU-minutes.", "A calculation may also rest on runs that weren't added for it."]}}